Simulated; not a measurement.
{"formula": "ZrTiO4", "space_group": "P2/c", "property": "Seebeck coefficient against doping and temperature", "of": {"carriers": "holes"}, "method": {"name": "Boltzmann equation at a constant relaxation time, on r²SCAN's bands with spin–orbit coupling", "program": "The DFT code and BoltzTraP2 26.3.1"}, "notes": ["BoltzTraP2 interpolated the bands from 312 k-points that symmetry leaves distinct, and misses further points near the edges by about 2 meV.", "Each mass is that of one parabolic band with as many holes and the same conductivity or Seebeck coefficient.", "The values without an axis are for grains of all orientations side by side. In so low a symmetry the axes are the conductivity's principal ones, which are found anew at each doping and temperature.", "While one sign of carrier conducts, the coefficient depends on how the relaxation time changes with energy, and not on its length. The second set of values has scattering in proportion to the density of states, which in doped crystals missed measurements by more, nearly always falling short, and sometimes had the wrong sign.", "Doping only moves the Fermi level in the static crystal's bands, which is crude at 10²¹ per cm³. Phonon drag and polarons are left out, and whether the crystal can be so doped or so heated isn't calculated.", "The remaining notes are on the crystal's structure and ground state.", "In a wide-gap oxide of Ti, V, Nb, Ta, Mo or W, the gap in r²SCAN is typically 0 to 15% below the measured edge of absorption, by our tests."], "caution": "Some of these results are doubtful; see the notes after them.", "structure": {"cell": {"a": 4.901, "b": 5.186, "c": 5.047, "beta": 97.34}, "sites": [["Zr", "2e", 0, 0.237, 0.25], ["Ti", "2f", 0.5, 0.6948, 0.25], ["O", "4g", 0.239, 0.0776, 0.5915], ["O", "4g", 0.2558, 0.4355, 0.9941]], "relaxed_in": "r²SCAN", "starting_structure": "a calculated one from the Alexandria database"}, "values": {"net_doping_per_cm3": [1e+18, 1e+19, 1e+20, 1e+21], "seebeck_coefficient_microvolt_per_K": {"300 K": [670, 473, 281, 122], "600 K": [797, 599, 403, 222], "900 K": [866, 668, 470, 279]}, "seebeck_coefficient_with_scattering_by_density_of_states_microvolt_per_K": {"300 K": [577, 381, 196, 48], "600 K": [696, 498, 303, 126], "900 K": [774, 575, 378, 193]}, "seebeck_coefficient_by_axis_microvolt_per_K": {"best conducting": {"300 K": [684, 486, 290, 120], "600 K": [794, 596, 399, 215], "900 K": [861, 662, 465, 273]}, "second": {"300 K": [658, 461, 271, 116], "600 K": [781, 583, 387, 206], "900 K": [850, 652, 454, 264]}, "third": {"300 K": [668, 470, 281, 144], "600 K": [838, 640, 445, 267], "900 K": [901, 703, 505, 311]}}, "conductivity_over_relaxation_time_1e18_per_ohm_m_s": {"300 K": [0.012, 0.12, 1.2, 10], "600 K": [0.0091, 0.091, 0.9, 8.3], "900 K": [0.0075, 0.075, 0.74, 7.1]}, "conductivity_over_relaxation_time_by_axis_1e18_per_ohm_m_s": {"best conducting": {"300 K": [0.015, 0.15, 1.5, 14], "600 K": [0.012, 0.12, 1.2, 11], "900 K": [0.0096, 0.096, 0.95, 9.1]}, "second": {"300 K": [0.015, 0.15, 1.4, 12], "600 K": [0.01, 0.1, 1.0, 8.9], "900 K": [0.0077, 0.077, 0.77, 7.2]}, "third": {"300 K": [0.0057, 0.057, 0.55, 4.8], "600 K": [0.0051, 0.051, 0.51, 5.0], "900 K": [0.0051, 0.051, 0.51, 5.1]}}, "fermi_level_below_the_valence_band_top_eV": {"300 K": [-0.13, -0.07, 0.0, 0.08], "600 K": [-0.33, -0.22, -0.09, 0.04], "900 K": [-0.57, -0.39, -0.21, -0.03]}, "conductivity_mass_in_electron_masses": {"300 K": [2.4, 2.4, 2.4, 2.8], "600 K": [3.1, 3.1, 3.1, 3.4], "900 K": [3.8, 3.8, 3.8, 4.0]}, "seebeck_mass_in_electron_masses": {"300 K": [3.9, 4.0, 4.1, 4.6], "600 K": [5.3, 5.3, 5.3, 5.8], "900 K": [6.0, 6.0, 6.0, 6.2]}, "highest_power_factor_over_relaxation_time_1e10_W_per_m_K2_s": {"300 K": 15, "600 K": 41, "900 K": 55}, "doping_at_that_power_factor_per_cm3": {"300 K": 1e+21, "600 K": 1e+21, "900 K": 1e+21}, "seebeck_coefficient_at_that_power_factor_microvolt_per_K": {"300 K": 122, "600 K": 222, "900 K": 279}, "gap_of_these_bands_eV": 3.48}, "ground_state": {"method": "r²SCAN", "program": "dft", "energy_above_hull_meV_per_atom": 5, "magnetic_order": "none"}, "notes_on_the_results": {"notes": ["The bands have a gap of 3.48 eV, against a gap of 3.49 eV without spin–orbit coupling.", "Within 0.3 eV of their top, the valence bands have maxima at Γ (one valley), at Γ (one valley, 0.02 eV lower), at the zone-boundary point k = (0.5, 0, 0) (one valley, 0.13 eV lower), at a point near k = (0.42, 0, −0.04) (2 valleys, 0.18 eV lower) and further off at other points. Here k is in the reciprocal axes of the conventional cell. Valleys with a barrier of under 15 meV between them count as one.", "The highest power factor is sought among the dopings of 10¹⁷ to 10²¹ per cm³ that give the coefficient the carriers' own sign, and leave the Fermi level within 0.5 eV of the gap. At 300, 600 and 900 K it is still rising at one of those limits."], "on_the_method": {"known_error": "In our only tests with gaps over 1 eV in r²SCAN, on three oxides and TiCoSb, whose gaps reach 2.2 eV, it fell short of all 14 measured coefficients, typically by a third."}}, "run_times": {"this_property": ["r²SCAN+SOC single point with band energies, 3 runs (12 atoms, 90 k-points): from 11 s (bands at 36 k-points) to 27 s (bands at 223 k-points) on 16 vCPUs (AMD EPYC), summing to 54 s.", "BoltzTraP2, band interpolation and Boltzmann transport (12 atoms, 14 bands, 312 irreducible k-points): 8 s on 4 vCPUs (AMD EPYC).", "BoltzTraP2, band interpolation and search for valleys (12 atoms, 14 bands, 312 irreducible k-points): 4 s on 4 vCPUs (AMD EPYC).", "Together these used 15 vCPU-minutes."]}}